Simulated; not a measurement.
{"material": "ReO₃ on Si(110)", "family": "metallic compounds on silicon and germanium", "design": {"semiconductor": "Si", "face": "(110)", "contact": "ReO3"}, "name": "ReO₃ on Si(110)", "semiconductor": "Si", "semiconductor_face": "(110)", "contact": "ReO3", "contact_structure": "relaxed from COD 1010031", "contact_space_group": "Pm-3m", "spin": "none, so any magnetic order is left out", "terminating_element": null, "segregated_element": null, "method": "Periodic cells of alternating semiconductor and contact, each with two interfaces and its own orientation of the contact, which takes the strain. The learned potential PET-MAD chose each cell's endings and arrangement. Our DFT code then relaxed all but the semiconductor's middle in r²SCAN (PAW, 480 eV). A barrier joins r²SCAN's Fermi level to the bulk's HSE06 band edges through the electrostatic potential in that middle, with spin–orbit coupling in the valence edge. It and the interface energy are means of the cell's two interfaces. The interface energy is against the bulk semiconductor and the strained contact, whose strain energy is the learned potential's, at the chemical potentials given, which are in the middle of any range that is left free, and against the pure element for any added atoms. That with no reservoir has each cell at the potentials that favour it least, of those that the two crystals allow. A relaxation has settled once its forces are under 0.12 eV/Å and the next step promises under 0.03 eV, or once they are under 0.35 eV/Å and two steps have gained under 0.03 eV.", "check_against_measurements": {"summary": "This method failed its comparison with measurements on such contacts. Against published barriers of 12 compound contacts on Si and Ge, half of them sputtered nitrides and most with one reading, it was 0.30 eV off (root mean square). The difference between two contacts was 0.36 eV off, which is worse than the 0.26 eV of predicting none, and had the right sign in only 7 of 18 pairs that differ by 0.2 eV or more. Three of the nitrides, including the worst miss, had an amorphous layer at the interface, which the calculation lacks, but it fails without them too. SiGe and interface energies are unchecked. So these values are this method's, and aren't known to be a real contact's.", "properties": {}}, "notes": ["every interface is clean and at 0 K; the search lets the outer 3 to 4 Å of each crystal mix, which for a reactive metal can take up most or all of the contact, as that may be only 11 Å thick", "the search is short and can miss the lowest arrangement, and the barriers have no image lowering or band bending", "the k-mesh is shifted to leave out the zone's centre, so states at a band's very edge aren't sampled; a negative barrier means that the Fermi level lies in the band, and its size is rough", "VASP supplied the band edges' small steps from the k-mesh to the true extrema, and the spin–orbit shift"], "caution": "Some of these results are doubtful; see the notes after them.", "electron_barrier_eV": 0.53, "hole_barrier_eV": 0.59, "hse06_band_gap_eV": 1.12, "interface_energy_J_per_m2": -3.99, "interface_energy_with_no_reservoir_J_per_m2": -1.73, "values_are": "means over the cells", "cells_without_a_result": 0, "barrier_standard_error_eV": 0.28, "barrier_standard_error_is": "from the difference between a cell's two interfaces", "chemical_potentials_against_the_elements_eV": {"Si": 0.0, "Re": -3.53, "O": -1.18}, "cells": [{"contact_face": "(110)", "contact_strains_percent": [2.7, 2.7], "area_angstrom2": 41.8, "formula": "O34Re8Si55", "electron_barrier_eV": 0.53, "hole_barrier_eV": 0.59, "interface_energy_J_per_m2": -3.99, "rough_electron_barriers_at_the_semiconductors_upper_and_lower_faces_from_the_field_in_its_middle_eV": [0.26, 0.81], "k_mesh": [4, 4, 1], "largest_force_eV_per_angstrom": 0.494, "relaxation_settled": false, "thickest_mixed_layer_angstrom": 3.1, "contact_atoms": 42, "contact_atoms_over_3.6_angstrom_from_the_semiconductors": 22, "structure_from_the_learned_potential": {"lattice_angstrom": [[3.846, 5.44, 0.0], [-3.846, 5.44, 0.0], [2.339, 0.838, 39.069]], "species": ["Re", "Re", "O", "O", "O", "O", "O", "O", "Si", "Si", "Si", "Si", "O", "O", "O", "O", "Si", "Si", "Si", "Si", "Si", "Si", "Si", "Si", "Si", "Si", "Si", "Si", "Si", "Si", "Si", "Si", "Si", "Si", "Si", "Si", "Si", "Si", "Si", "Si", "Si", "Si", "Si", "Si", "Si", "Si", "Si", "Si", "Si", "Si", "Si", "Si", "Si", "Si", "Si", "Si", "Si", "Si", "Si", "Si", "Si", "O", "Si", "Si", "Si", "O", "Si", "Si", "O", "Si", "O", "O", "O", "O", "Re", "Re", "O", "O", "O", "O", "O", "O", "O", "Re", "Re", "O", "O", "O", "O", "O", "O", "Re", "Re", "O", "O", "O", "O"], "cartesian_positions_angstrom": [[1.258, 8.588, -17.222], [1.259, 3.189, -17.206], [-0.663, 3.119, -17.217], [-0.672, 8.605, -17.031], [1.121, 3.659, -15.274], [1.428, 8.508, -15.269], [-0.08, 6.132, -14.931], [0.12, 10.687, -14.569], [1.038, 5.007, -14.443], [-2.55, 4.197, -14.178], [-1.118, 5.872, -13.69], [2.892, 5.682, -13.409], [-0.977, 1.799, -12.94], [0.127, 4.99, -12.862], [-1.705, 7.094, -12.847], [0.984, 8.938, -12.591], [-1.6, 2.642, -11.67], [-0.34, 9.742, -11.624], [-1.859, 8.049, -11.454], [0.157, 4.072, -11.366], [1.918, 6.842, -9.68], [-0.004, 10.888, -9.616], [0.038, 5.464, -9.537], [-1.909, 6.763, -9.54], [1.933, 8.185, -7.728], [-0.005, 9.518, -7.698], [-1.915, 8.156, -7.655], [0.023, 4.075, -7.654], [-1.92, 6.788, -5.751], [1.929, 6.811, -5.792], [-3.848, 5.443, -5.773], [0.009, 5.451, -5.753], [0.0, 9.519, -3.846], [0.0, 4.08, -3.846], [1.923, 2.72, -3.846], [-1.923, 2.72, -3.846], [-1.923, 6.8, -1.923], [1.923, 6.8, -1.923], [-3.846, 5.44, -1.923], [0.0, 5.44, -1.923], [0.0, 9.519, 0.0], [0.0, 4.08, 0.0], [-1.923, 8.159, 0.0], [-1.923, 2.72, 0.0], [-1.923, 6.8, 1.923], [1.923, 6.8, 1.923], [-3.846, 5.44, 1.923], [0.0, 5.44, 1.923], [0.0, 9.519, 3.846], [0.0, 4.08, 3.846], [-1.923, 8.159, 3.846], [-1.923, 2.72, 3.846], [-1.924, 6.777, 5.826], [1.914, 6.815, 5.739], [-3.881, 5.471, 5.715], [0.024, 5.441, 5.782], [-0.083, 9.503, 7.555], [-1.93, 2.881, 7.544], [0.069, 4.059, 7.692], [-1.925, 8.033, 7.85], [1.852, 6.266, 9.915], [1.866, 7.621, 9.04], [0.038, 10.633, 9.567], [-0.131, 5.084, 9.807], [-1.955, 6.572, 9.914], [0.02, 9.41, 10.694], [0.57, 4.237, 11.88], [2.939, 4.146, 12.026], [0.292, 2.628, 12.426], [-2.177, 7.094, 12.287], [-0.773, 8.022, 12.652], [-0.112, 5.321, 12.862], [3.503, 5.388, 12.849], [-2.194, 6.48, 13.857], [-0.182, 6.68, 14.327], [-0.357, 1.246, 14.357], [1.664, 6.836, 14.324], [-0.117, 2.738, 15.371], [-0.385, 8.148, 15.414], [-0.204, 5.421, 15.629], [-0.3, 10.859, 15.616], [1.669, 4.01, 16.929], [1.673, 9.361, 16.729], [-0.246, 3.978, 16.846], [-0.256, 9.379, 16.844], [-0.346, 5.185, 18.293], [-0.158, 10.626, 18.265], [-0.277, 2.471, 17.971], [-0.227, 7.908, 17.994], [-2.176, 6.757, 19.448], [1.668, 6.606, 19.382], [3.599, 6.676, 19.356], [-0.252, 6.686, 19.391], [-0.338, 2.714, 20.619], [-0.17, 8.167, 20.637], [-0.226, 10.983, 20.93], [-0.277, 5.557, 20.988]]}, "structure_relaxed_in_r2scan": {"lattice_angstrom": [[3.846, 5.44, 0.0], [-3.846, 5.44, 0.0], [2.267, 0.278, 39.518]], "species": ["Re", "Re", "O", "O", "O", "O", "O", "O", "Si", "Si", "Si", "Si", "O", "O", "O", "O", "Si", "Si", "Si", "Si", "Si", "Si", "Si", "Si", "Si", "Si", "Si", "Si", "Si", "Si", "Si", "Si", "Si", "Si", "Si", "Si", "Si", "Si", "Si", "Si", "Si", "Si", "Si", "Si", "Si", "Si", "Si", "Si", "Si", "Si", "Si", "Si", "Si", "Si", "Si", "Si", "Si", "Si", "Si", "Si", "Si", "O", "Si", "Si", "Si", "O", "Si", "Si", "O", "Si", "O", "O", "O", "O", "Re", "Re", "O", "O", "O", "O", "O", "O", "O", "Re", "Re", "O", "O", "O", "O", "O", "O", "Re", "Re", "O", "O", "O", "O"], "cartesian_positions_angstrom": [[1.383, 9.218, -17.725], [1.38, 3.812, -17.66], [-0.532, 3.732, -17.694], [-0.521, 9.243, -17.471], [1.252, 3.969, -15.69], [1.574, 9.122, -15.859], [0.075, 6.234, -14.899], [0.017, 11.007, -14.643], [1.116, 5.012, -14.47], [-2.664, 4.418, -14.487], [-1.082, 5.883, -13.775], [2.944, 5.592, -13.254], [-1.243, 1.628, -12.732], [0.029, 4.765, -13.008], [-1.634, 7.035, -12.817], [0.856, 8.755, -13.366], [-1.927, 2.74, -11.671], [-0.019, 9.544, -11.587], [-1.829, 8.063, -11.482], [0.04, 3.934, -11.438], [1.934, 6.858, -9.651], [-0.056, 10.86, -9.606], [0.054, 5.443, -9.613], [-1.936, 6.722, -9.568], [1.908, 8.171, -7.707], [-0.016, 9.534, -7.681], [-1.912, 8.138, -7.684], [0.01, 4.061, -7.705], [-1.925, 6.79, -5.761], [1.92, 6.808, -5.778], [-3.854, 5.438, -5.76], [0.004, 5.43, -5.778], [0.0, 9.519, -3.846], [0.0, 4.08, -3.846], [1.923, 2.72, -3.846], [-1.923, 2.72, -3.846], [-1.923, 6.8, -1.923], [1.923, 6.8, -1.923], [-3.846, 5.44, -1.923], [0.0, 5.44, -1.923], [0.0, 9.519, 0.0], [0.0, 4.08, 0.0], [-1.923, 8.159, 0.0], [-1.923, 2.72, 0.0], [-1.923, 6.8, 1.923], [1.923, 6.8, 1.923], [-3.846, 5.44, 1.923], [0.0, 5.44, 1.923], [0.0, 9.519, 3.846], [0.0, 4.08, 3.846], [-1.923, 8.159, 3.846], [-1.923, 2.72, 3.846], [-1.915, 6.795, 5.829], [1.921, 6.806, 5.749], [-3.862, 5.479, 5.694], [0.024, 5.451, 5.752], [-0.044, 9.51, 7.52], [-1.922, 2.85, 7.561], [0.048, 4.061, 7.631], [-1.91, 8.09, 7.839], [1.88, 6.333, 9.966], [1.922, 7.72, 9.109], [0.051, 10.698, 9.499], [-0.101, 5.161, 9.683], [-1.933, 6.639, 9.86], [0.118, 9.5, 10.655], [0.6, 4.381, 11.767], [2.998, 4.288, 11.94], [0.341, 2.794, 12.42], [-2.114, 7.289, 12.229], [-0.718, 8.19, 12.641], [-0.031, 5.453, 12.794], [3.551, 5.49, 12.826], [-2.136, 6.586, 13.75], [-0.11, 6.754, 14.269], [-0.302, 1.332, 14.301], [1.726, 6.947, 14.206], [-0.071, 2.749, 15.402], [-0.299, 8.16, 15.416], [-0.145, 5.475, 15.521], [-0.224, 10.909, 15.514], [1.739, 4.119, 16.861], [1.741, 9.428, 16.716], [-0.185, 4.075, 16.808], [-0.184, 9.468, 16.786], [-0.278, 5.384, 18.148], [-0.082, 10.804, 18.115], [-0.19, 2.65, 18.032], [-0.168, 8.098, 18.054], [-2.13, 6.843, 19.428], [1.766, 6.713, 19.328], [3.672, 6.754, 19.288], [-0.175, 6.785, 19.344], [-0.282, 2.67, 20.717], [-0.095, 8.142, 20.745], [-0.162, 10.948, 20.821], [-0.195, 5.543, 20.832]]}}], "notes_on_the_results": {"notes": ["the relaxation of cell 1 stopped before it had settled, so those values aren't a fully relaxed interface's", "in its cell the two crystals have mixed, so the interface isn't abrupt: the barrier there is that of the mixed layer found, and not of the contact's own crystal and face, and the interface energy includes the heat of that reaction, as far as this thin cell and short search let it go", "the search could add or remove atoms at the chemical potentials given, as if from a reservoir, and the interface energy includes what that gained; had the two crystals been their only source, with pure elements left over, the same cells would give −1.73 J/m², or less if those elements reacted in turn"]}, "run_times": ["structure search with the learned potential PET-MAD, 4 runs (97 to 191 atoms): 580 to 1,038 s each on 16 vCPUs (AMD EPYC, Intel Xeon).", "r²SCAN relaxation in our DFT code (97 atoms): 474 s on 16 vCPUs (Intel Xeon).", "r²SCAN single point in our DFT code (97 atoms): 127 s on 16 vCPUs (AMD EPYC)."]}